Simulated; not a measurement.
{"formula": "GaN", "space_group": "P6_3mc", "property": "a dopant's or impurity's charge states, levels and formation energy", "of": {"defect": "Co on Ga's site"}, "series": ["Guests on Ga's site in GaN (P6_3mc)", "Co on Ga's site in different crystals"], "results": {"r²SCAN": {"method": {"name": "r²SCAN supercell at one k-point, searched from several starting structures in PBEsol, corrected for its size, and set against HSE06's band edges, with the energies of the states that are stable or nearly so from a larger supercell of 140 atoms", "program": "VASP 6.6.1 for the supercells and the alignment of the band edges, and our DFT code for the host's permittivities, gap in HSE06 and competing phases, with our own scripts for the search, the relaxations and the size correction", "known_error": "As it's run here, against 45 measured levels of 3d metals on a site (19 in Si or Ge), this method was 0.21 eV off on average, or 17% of the gap (101% at worst), and mostly too high, where guessing mid-gap is 24% off. Any that it didn't find in the gap (8) count as at its edge. That missed our pass mark, since it often mistook the change from one guest to another. As it's run here, 30 levels of 3d metals were 0.19 eV from measured ones on average, or 22% of their mean depth, and mostly too high. Any that it didn't find in the gap (1) count as at its edge. The tests of the method as it's run here weren't blind: the calculation, and our rules for which values count, were refined after results on those cases had been seen, though nothing was fitted to them. With earlier builds and no larger supercell, a blind test passed our mark on 28 levels of Ti to Cu, nearly all in tetrahedral semiconductors, whose depths were 0.18 eV from measured ones on average (21% of the mean depth), though both in gaps of over 3.5 eV were 0.8 eV too high. Formation energies were checked only for 8 interstitial 3d metals in Si, and were 0.43 eV (16%) from measured ones on average, and mostly too low.", "formation_energies": "They are VASP's, all lowered by 0.03 eV, which is our DFT code's difference from it on single points at a charge of 0, each with its own elements. That is because VASP's PAW files here are lighter."}, "values": {"host_band_gap_in_HSE06_eV": 3.21, "stable_charges": [2, 1, 0, -1], "transition_levels": [{"charges": "+2/+1", "above_valence_band_eV": 0.38, "below_conduction_band_eV": 2.83}, {"charges": "+1/0", "above_valence_band_eV": 0.71, "below_conduction_band_eV": 2.5}, {"charges": "0/-1", "above_valence_band_eV": 1.8, "below_conduction_band_eV": 1.42}], "formation_energy_with_fermi_level_at_valence_band_top_eV": {"+2": 1.45, "+1": 1.83, "0": 2.54, "-1": 4.34}, "formation_energy_with_fermi_level_in_mid_gap_eV": 2.54, "growth_for_these_energies": {"favours_the_defect": "most", "chemical_potentials_from_elements_at_0_K_eV": {"Co": -0.14, "Ga": -0.27}, "in_equilibrium_with": ["N₂ gas at 1000 K and 1 bar", "solid CoGa from the Materials Project"]}, "unpaired_electrons": {"+2": 0, "+1": null, "0": 4, "-1": 3}, "further_charges_may_be_stable": true}, "bader_charges": {"method": "Bader's partition of r²SCAN's density in our DFT code, on VASP's structures and spins, in units of e. They are usually much smaller than formal charges.", "by_the_cell's_charge": {"+2": {"guest": 1.31, "atom_that_it_replaces": 1.67, "nearest_neighbours": [{"element": "N", "count": 4, "mean_charge": -1.37, "in_the_perfect_crystal": -1.67}]}, "+1": {"guest": 1.46, "atom_that_it_replaces": 1.67, "nearest_neighbours": [{"element": "N", "count": 4, "mean_charge": -1.52, "in_the_perfect_crystal": -1.67}]}, "0": {"guest": 1.35, "atom_that_it_replaces": 1.67, "nearest_neighbours": [{"element": "N", "count": 4, "mean_charge": -1.6, "in_the_perfect_crystal": -1.67}]}, "−1": {"guest": 1.11, "atom_that_it_replaces": 1.67, "nearest_neighbours": [{"element": "N", "count": 4, "mean_charge": -1.65, "in_the_perfect_crystal": -1.67}]}}}, "second_code": {"method": "Our DFT code repeated the stable states in r²SCAN as single points on VASP's structures and spins, with its own PAW files and its own energies of the elements. It then searched each for a lower electronic state, with the spin free and the atoms held. The structures, the band edges, any change in a larger supercell and any hydrogen-like estimate are taken from the first calculation, so those aren't checked.", "levels_above_valence_band": {"(+2/+1)": {"VASP_eV": 0.38, "dft_eV": 0.38, "difference_as_percent_of_the_gap": -0.1}, "(+1/0)": {"VASP_eV": 0.71, "dft_eV": 0.71, "difference_as_percent_of_the_gap": -0.2}, "(0/−1)": {"VASP_eV": 1.8, "dft_eV": 1.82, "difference_as_percent_of_the_gap": 0.6}}, "formation_energy_from_the_elements_in_mid_gap": {"VASP_eV": 2.7, "dft_eV": 2.67, "difference_as_percent": -1.2}, "search_by_charge": {"+2": "It found no state more than 0.05 eV lower.", "+1": "It found no state more than 0.05 eV lower.", "0": "It found no state more than 0.05 eV lower.", "−1": "It found no state more than 0.05 eV lower."}}}, "HSE06": {"method": {"name": "HSE06 supercell at one k-point, with the atoms relaxed from where r²SCAN left them after a search in PBEsol, and corrected for its size, with r²SCAN's changes of energy in a larger supercell of 140 atoms", "program": "Our DFT code, after the semilocal runs in VASP 6.6.1, with our own scripts for the search, the relaxations and the size correction", "known_error": "As it's run here, against 45 measured levels of 3d metals on a site (19 in Si or Ge), this method was 0.18 eV off on average, or 16% of the gap (101% at worst), where guessing mid-gap is 24% off. Any that it didn't find in the gap (7) count as at its edge. That missed our pass mark, since it often mistook the change from one guest to another. As it's run here, 30 levels of 3d metals were 0.18 eV from measured ones on average, or 21% of their mean depth. Any that it didn't find in the gap (5) count as at its edge. The tests of the method as it's run here weren't blind: the calculation, and our rules for which values count, were refined after results on those cases had been seen, though nothing was fitted to them."}, "values": {"host_band_gap_eV": 3.21, "stable_charges": [1, 0, -1], "transition_levels": [{"charges": "+1/0", "above_valence_band_eV": 0.1, "below_conduction_band_eV": 3.11}, {"charges": "0/-1", "above_valence_band_eV": 1.47, "below_conduction_band_eV": 1.74}], "capture_of_a_carrier": {"charge_before": 0, "captures": "electron", "zero_phonon_line_eV": 1.74, "relaxation_energy_eV": 0.5, "mean_phonon_energy_meV": 77, "huang_rhys_factor": 6.4, "classical_barrier_to_nonradiative_capture_eV": 0.79, "emission_peak_if_radiative_eV": 1.25, "emission_width_at_300_K_eV": 0.49}}}, "DD-RSH-CAM": {"method": {"name": "DD-RSH-CAM supercell at one k-point, with the atoms relaxed from where r²SCAN left them after a search in PBEsol, and corrected for its size, with r²SCAN's changes of energy in a larger supercell of 140 atoms", "program": "Our DFT code, after the semilocal runs in VASP 6.6.1, with our own scripts for the search, the relaxations and the size correction", "known_error": "As it's run here, against 42 measured levels of 3d metals on a site (19 in Si or Ge), this method was 0.23 eV off on average, or 19% of the gap (89% at worst), where guessing mid-gap is 24% off. Any that it didn't find in the gap (7) count as at its edge. That missed our pass mark, since it often mistook the change from one guest to another. It gave no value for 3 more. As it's run here, 27 levels of 3d metals were 0.44 eV from measured ones on average, or 51% of their mean depth. We count that as a miss. Any that it didn't find in the gap (7) count as at its edge. It gave no value for 3 more, which may be the harder ones. The tests of the method as it's run here weren't blind: the calculation, and our rules for which values count, were refined after results on those cases had been seen, though nothing was fitted to them."}, "values": {"host_band_gap_eV": 3.63, "stable_charges": [0, -1], "further_charges_may_be_stable": true, "transition_levels": [{"charges": "0/-1", "above_valence_band_eV": 1.74, "below_conduction_band_eV": 1.89}], "capture_of_a_carrier": {"charge_before": 0, "captures": "electron", "zero_phonon_line_eV": 1.89, "relaxation_energy_eV": 0.59, "mean_phonon_energy_meV": 81, "huang_rhys_factor": 7.3, "classical_barrier_to_nonradiative_capture_eV": 0.72, "emission_peak_if_radiative_eV": 1.3, "emission_width_at_300_K_eV": 0.54}}}}, "formation_energy_from_the_elements_in_mid_gap": {"about": "The guest comes from its element at 0 K, and any atom that it replaces returns to its own, so no compound limits their chemical potentials. The Fermi level is in the middle of HSE06's gap, and each method has its own lowest charge there. The elements have r²SCAN's structures and magnetic orders in each method, but for weak moments and moves worth under 0.05 eV, and any change that r²SCAN found in a larger supercell is added in each. Unless it's noted otherwise, the r²SCAN and rev-vdW-DF2 values are VASP's, shifted by our DFT code's difference from it on single points in r²SCAN. The HSE06 value comes from the same code and supercells as its levels, with no dispersion forces. The rev-vdW-DF2 value comes from single points in VASP on r²SCAN's structures and spins, at each charge within 0.5 eV of the lowest in r²SCAN. HSE06's and rev-vdW-DF2's formation energies haven't been checked against measurements. The charge in mid-gap is 0 in r²SCAN, −1 in HSE06, 0 in rev-vdW-DF2. HSE06's value rests on elemental Co, and a hybrid is poorly suited to a magnetic metal.", "r²SCAN": {"program": "VASP, shifted towards our DFT code", "charge": 0, "energy_eV": 2.67}, "HSE06": {"program": "our DFT code", "charge": -1, "energy_eV": 1.93, "by_charge_with_fermi_level_at_valence_band_top_eV": {"+1": 1.96, "0": 2.06, "−1": 3.53}}, "rev-vdW-DF2": {"program": "VASP, shifted towards our DFT code", "charge": 0, "energy_eV": 3.08}, "agreement": {"on_the_sign": "they agree", "spread_eV": 1.15, "spread_as_percent_of_the_mean_size": 45}}, "explaining_quantities": {"about": "These are for the first supercell, and the charges that came out stable, except those whose energy is only an estimate. Each functional relaxes from the last one's structure, and stops once it's predicted to gain under 8 meV more (16 in r²SCAN, after its first step), so distances may be a few hundredths of an Å off its own minimum, or still the last one's. One k-point can split bonds that should be equal, by as much as 6% for a soft centre in a narrow gap, and so a splitting of that size doesn't show a real distortion. A guest's move off its site may be false too. Orbitals are Kohn–Sham ones at the supercell's one k-point, which misses the band edges, and count from that functional's own valence-band top with no correction for the cell's charge, so they aren't transition levels. The nearest atoms needn't all be bonded.", "host_band_edges_on_r²SCAN's_structure_with_the_mean_potentials_aligned": {"r²SCAN": {"valence_band_top_eV": 0.0, "conduction_band_bottom_eV": 2.33}, "HSE06": {"valence_band_top_eV": -0.56, "conduction_band_bottom_eV": 2.65}}, "host_static_permittivity_in_r²SCAN_principal_values": [9.6, 9.6, 10.6], "r²SCAN": {"moments_and_shares": "within VASP's atomic spheres", "nearest_atoms_of_the_replaced_atom_Å": {"N": [1.95, 1.95, 1.95, 1.95]}, "by_charge": {"+2": {"nearest_atoms_Å": {"N": [1.81, 1.82, 1.82, 1.82]}, "guest_off_its_site_Å": 0.02, "largest_move_of_a_host_atom_Å": 0.15, "the_cell's_moment_μB": 0, "highest_filled_orbital": {"eV": -0.27, "percent_on_the_guest": 3}, "lowest_empty_orbital": {"eV": 0.68, "percent_on_the_guest": 56}}, "+1": {"is_settled": false, "nearest_atoms_Å": {"N": [1.9, 1.91, 1.91, 1.92]}, "guest_off_its_site_Å": 0.0, "largest_move_of_a_host_atom_Å": 0.05, "the_cell's_moment_μB": 5, "moment_on_the_guest_μB": 3.02, "highest_filled_orbital": {"eV": -0.12, "percent_on_the_guest": 8}, "lowest_empty_orbital": {"eV": 0.44, "percent_on_the_guest": 73}}, "0": {"nearest_atoms_Å": {"N": [1.94, 1.94, 1.95, 1.95]}, "guest_off_its_site_Å": 0.01, "largest_move_of_a_host_atom_Å": 0.02, "the_cell's_moment_μB": 4, "moment_on_the_guest_μB": 2.84, "highest_filled_orbital": {"eV": 0.32, "percent_on_the_guest": 74}, "lowest_empty_orbital": {"eV": 1.02, "percent_on_the_guest": 82}}, "-1": {"nearest_atoms_Å": {"N": [1.99, 1.99, 2.0, 2.01]}, "guest_off_its_site_Å": 0.0, "largest_move_of_a_host_atom_Å": 0.06, "the_cell's_moment_μB": 3, "moment_on_the_guest_μB": 2.48, "highest_filled_orbital": {"eV": 1.48, "percent_on_the_guest": 86}, "lowest_empty_orbital": {"eV": 3.4, "percent_on_the_guest": 11}}}}, "HSE06": {"moments_and_shares": "Hirshfeld's and Voronoi's, in our DFT code", "nearest_atoms_of_the_replaced_atom_Å": {"N": [1.95, 1.95, 1.95, 1.95]}, "by_charge": {"+1": {"no_atom_moved_in_this_functional": true, "nearest_atoms_Å": {"N": [1.9, 1.91, 1.91, 1.92]}, "guest_off_its_site_Å": 0.0, "largest_move_of_a_host_atom_Å": 0.05, "the_cell's_moment_μB": 5, "moment_on_the_guest_μB": 3.17, "highest_filled_orbital": {"eV": -0.23, "percent_on_the_guest": 1}, "lowest_empty_orbital": {"eV": 1.75, "percent_on_the_guest": 73}}, "0": {"nearest_atoms_Å": {"N": [1.94, 1.94, 1.95, 1.96]}, "guest_off_its_site_Å": 0.02, "largest_move_of_a_host_atom_Å": 0.02, "the_cell's_moment_μB": 4, "moment_on_the_guest_μB": 3.01, "highest_filled_orbital": {"eV": -0.08, "percent_on_the_guest": 5}, "lowest_empty_orbital": {"eV": 2.61, "percent_on_the_guest": 80}}, "-1": {"nearest_atoms_Å": {"N": [2.01, 2.01, 2.01, 2.03]}, "guest_off_its_site_Å": 0.0, "largest_move_of_a_host_atom_Å": 0.07, "the_cell's_moment_μB": 3, "moment_on_the_guest_μB": 2.6, "highest_filled_orbital": {"eV": 0.48, "percent_on_the_guest": 20}, "lowest_empty_orbital": {"eV": 4.33, "percent_on_the_guest": 2}}}}, "DD-RSH-CAM": {"moments_and_shares": "Hirshfeld's and Voronoi's, in our DFT code", "nearest_atoms_of_the_replaced_atom_Å": {"N": [1.95, 1.95, 1.95, 1.95]}, "by_charge": {"0": {"nearest_atoms_Å": {"N": [1.94, 1.94, 1.95, 1.96]}, "guest_off_its_site_Å": 0.02, "largest_move_of_a_host_atom_Å": 0.02, "the_cell's_moment_μB": 4, "moment_on_the_guest_μB": 3.28, "highest_filled_orbital": {"eV": -0.16, "percent_on_the_guest": 1}, "lowest_empty_orbital": {"eV": 4.12, "percent_on_the_guest": 64}}, "-1": {"nearest_atoms_Å": {"N": [2.02, 2.02, 2.03, 2.04]}, "guest_off_its_site_Å": 0.0, "largest_move_of_a_host_atom_Å": 0.09, "the_cell's_moment_μB": 3, "moment_on_the_guest_μB": 2.74, "highest_filled_orbital": {"eV": 0.25, "percent_on_the_guest": 9}, "lowest_empty_orbital": {"eV": 4.86, "percent_on_the_guest": 1}}}}}, "structure": {"host": {"relaxed_in": "r²SCAN", "relaxed_by": "our DFT code", "cell": {"a": 3.184, "c": 5.184}, "sites": [["Ga", "2b", "1/3", "2/3", 0], ["N", "2b", "1/3", "2/3", 0.3768]], "starting_structure": "a calculated one from the Materials Project"}, "defect_in_r²SCAN": {"supercell_vectors_Å": [[9.552, 0.0, 0.0], [4.776, 8.272, 0.0], [0.0, 0.0, 10.369]], "the_16_nearest_atoms_from_the_guest_by_charge_Å": {"+2": [["N", 0.01, -0.01, 1.81], ["N", -1.49, -0.86, -0.59], ["N", 1.5, -0.84, -0.58], ["N", 0.02, 1.72, -0.59], ["Ga", 0.01, 1.82, -2.62], ["Ga", 1.58, -0.91, -2.61], ["Ga", -1.62, -0.94, 2.58], ["Ga", -1.57, -0.91, -2.62], ["Ga", -3.19, 0.04, 0.03], ["Ga", 0.01, 1.87, 2.58], ["Ga", -1.56, -2.79, 0.03], ["Ga", -1.62, 2.76, 0.03], ["Ga", 1.64, -0.94, 2.58], ["Ga", 1.59, -2.79, 0.03], ["Ga", 1.65, 2.76, 0.03], ["Ga", 3.21, 0.04, 0.03]], "+1, not settled": [["N", 0.0, 0.0, 1.9], ["N", 0.01, 1.8, -0.63], ["N", 1.57, -0.89, -0.63], ["N", -1.57, -0.91, -0.63], ["Ga", 0.0, 1.86, 2.59], ["Ga", 1.61, -0.94, 2.59], ["Ga", 0.0, 1.83, -2.62], ["Ga", 1.58, -0.92, -2.61], ["Ga", -1.62, -0.94, 2.59], ["Ga", -3.2, 0.02, 0.01], ["Ga", -1.59, -2.78, 0.01], ["Ga", 1.59, -2.77, 0.01], ["Ga", -1.59, -0.92, -2.61], ["Ga", -1.61, 2.76, 0.01], ["Ga", 3.2, 0.02, 0.01], ["Ga", 1.61, 2.76, 0.01]], "0": [["N", -1.58, -0.94, -0.62], ["N", 0.03, 1.84, -0.62], ["N", 1.59, -0.91, -0.65], ["N", -0.01, 0.0, 1.95], ["Ga", 0.01, 1.83, -2.58], ["Ga", -1.58, -0.92, -2.58], ["Ga", 1.59, -0.92, 2.58], ["Ga", -3.17, 0.0, 0.01], ["Ga", -1.58, 2.76, 0.01], ["Ga", -1.59, -0.92, 2.59], ["Ga", 0.0, 1.84, 2.6], ["Ga", 1.6, -2.75, 0.01], ["Ga", 1.6, -0.92, -2.6], ["Ga", 3.19, 0.0, 0.01], ["Ga", -1.58, -2.77, 0.02], ["Ga", 1.61, 2.76, 0.01]], "-1": [["N", -1.63, -0.94, -0.65], ["N", 1.63, -0.94, -0.65], ["N", 0.0, 1.88, -0.65], ["N", 0.0, 0.0, 2.01], ["Ga", 1.57, -0.91, 2.58], ["Ga", 1.59, -0.92, -2.57], ["Ga", 0.0, 1.83, -2.57], ["Ga", 0.0, 1.82, 2.59], ["Ga", -1.58, -0.91, 2.59], ["Ga", -1.6, -0.92, -2.58], ["Ga", -3.17, 0.0, -0.01], ["Ga", -1.59, -2.74, -0.01], ["Ga", 1.59, -2.74, -0.01], ["Ga", -1.58, 2.75, -0.01], ["Ga", 3.17, -0.01, -0.01], ["Ga", 1.58, 2.75, -0.01]]}}}, "notes": {"on all the methods": ["Charges from +2 to −2 were calculated, in a supercell of 72 atoms whose images lie 9.6 Å apart. There, at one mean-value k-point, away from Γ, VASP relaxed 43 defect structures with PBEsol, and then, with r²SCAN, the best at each charge that the defect held. A relaxation stops, often at its first step in the second functional, once it is predicted to gain under 4 meV more in the first or 8 meV in the second (16 after its first step), and that gain is counted. One that runs out of steps may have up to 50 meV left. The size correction (after Kumagai and Oba) uses a static permittivity of 9.6 to 10.6 by axis. Of the structures in PBEsol, 16 began from random distortions, at charges of +2, +1, 0 and −1. Where PBEsol left other forms near the best there, the lowest few were relaxed in r²SCAN too. That stage found no clearly lower state that is counted.", "An electron that might trap itself beside it wasn't sought.", "Only the nearest neighbours are listed, so longer bonds may be left out.", "Every value leaves out spin–orbit coupling, which in r²SCAN hardly changes the host's gap.", "The host was relaxed with its symmetry kept. On a coarser k-mesh that both codes took, VASP's gap with the supercell's PAW files differs from our DFT code's in HSE06 by −0.009 eV (−0.3%), and in DD-RSH-CAM by −0.003 eV (−0.1%).", "DD-RSH-CAM's share of exact exchange comes from the electronic permittivity in r²SCAN, and wasn't made self-consistent.", "The search can still miss a lower structure. In 91 settled defects of a random sample, twelve further random starting structures at each charge that they held lowered the least energy at some Fermi level by over 0.1 eV in 11, in r²SCAN's first supercell. The median of those falls was 0.4 eV (17% of the gap), and the largest 1.9 eV. Counting unstable charges too, 27 of 424 states fell by over 0.1 eV. This record's values include no such further random structures.", "To scale any error here, 0.1 eV is 3.1% of this crystal's gap in HSE06. The tests and other runs of ours that the methods' notes cite mostly used earlier builds of the programs."], "on r²SCAN": ["At a charge of −2, HSE06's search found another spin lower, by up to 1.53 eV. That may not have been run or counted in r²SCAN, so its energy there may be too high, and a level wrong or missing.", "Aligned by the mean electrostatic potential, HSE06's valence-band top lies 0.56 eV below r²SCAN's, and its conduction-band bottom 0.32 eV above r²SCAN's, whose gap is 2.33 eV with the supercell's settings. Unless it is said below, a deep level stays put while those edges move, so its depth changes by that edge's shift.", "With r²SCAN, VASP also relaxed the states that are stable or nearly so in a larger supercell, of 140 atoms whose images lie 12.2 Å apart, and corrected them likewise. That changed their energies by 0.00 eV at +2, +0.04 eV at +1, +0.06 eV at 0 and 0.00 eV at −1. The results include those changes, while the structures and the relaxation that follows a capture are the first cell's. Any other charge takes the change of the nearest one that was repeated. Counting from the valence-band top, the first cell alone gave (+2/+1) at 0.34 eV; (+1/0) at 0.70 eV; (0/−1) at 1.85 eV.", "At a charge of 0, with four unpaired electrons and 77% of the atoms' spin on one Co, it has 4 N at 1.95 Å, where Ga had 4 N at 1.95 Å. At a charge of −1, with three unpaired electrons and 89% of the atoms' spin on one Co, it has 4 N at 2.00 Å, where Ga had 4 N at 1.95 Å. At a charge of +1, with five unpaired electrons and 66% of the atoms' spin on one Co, it has 4 N at 1.91 Å, where Ga had 4 N at 1.95 Å. At a charge of +2, it has 4 N at 1.82 Å, where Ga had 4 N at 1.95 Å.", "At a charge of −1 the defect can capture a hole from the valence-band top, which frees 1.80 eV. Of that relaxation, 0.17 eV is the correction for the cell's size, mostly for the ions' polarisation beyond it. The motion and its forces are only those within the cell. By the forces that set off that motion, the phonons' mean energy is 77 meV, and so the Huang–Rhys factor is 4.6. That makes the band 0.39 eV wide at half its height in the cold, and 0.41 eV at 300 K. The two states' parabolas cross 1.5 eV up, which is the classical barrier to capture without light. Any error in HSE06's gap passes into these energies. Stiff modes rule the phonons' mean energy, so the Huang–Rhys factor is a lower bound. This isn't the light of a transition within Co's own d or f shells, which wasn't calculated. In our tests of an earlier version of this method in GaN, emission peaks were 0.15 to 0.9 eV too low, or 4 to 26% of its gap.", "Where Co has a partly filled d or f shell, its levels are less sure, since r²SCAN misplaces such a shell. The spin isn't settled, since in the first supercell, with one unpaired electron the charge of +1 lies only about 0.04 eV higher than with five.", "No formation energy is given at a charge of −2, where the spin that lay lowest in PBEsol had some of its charge in a band, so that the one that was kept may be an excited state.", "N₂ is taken as no richer than at 1000 K and 1 bar, and all else is at 0 K.", "The level (+2/+1) lies inside r²SCAN's own valence band, and would leave the gap if it moved with that edge to HSE06's. HSE06 often makes so wide a gap too narrow, by a few tenths of an eV or, in the widest, by over 2 eV, so levels may lie further from one edge or both than is given, and one just inside the true gap may be missed. The edges' error also passes into the formation energies of charged states, and of those with a shallow or localised carrier.", "The chemical potentials rest on energies at 0 K in r²SCAN, by our DFT code, of the elements, the host and any competing phases, each relaxed within its symmetry and searched for lower magnetic states in small cells. Those phases were picked from lists of known and predicted crystals by earlier calculations and learned potentials' estimates, so one may have been missed. Unmeasured cells that seem to be only the host with a little of the guest weren't counted."], "on HSE06": ["Our DFT code then relaxed the perfect cell and nine of the defect's structures in HSE06, on the same lattice. The perfect cell's atoms hardly moved. The valence-band top and the gap of 3.21 eV are HSE06's by our DFT code for the crystal's own cell, whose atoms were relaxed likewise, but on a k-mesh and with its symmetry kept. That hardly changed the gap.", "At each structure's end our DFT code searched for a lower electronic state, with the net spin free. The atoms were held in that search, so it can miss a state that is lower only once they have moved. At a charge of −2 the state that counts is that search's, with two unpaired electrons, and lies 1.53 eV below the state with no net spin from which the search began, which is part of its gain on relaxing.", "With r²SCAN, VASP also relaxed the states that are stable or nearly so in a larger supercell, of 140 atoms whose images lie 12.2 Å apart, and corrected them likewise. That changed their energies by 0.00 eV at +2, +0.04 eV at +1, +0.06 eV at 0 and 0.00 eV at −1. HSE06 wasn't run in that cell, and its energies at those charges are given the same changes. Any other charge takes the change of the nearest one that was repeated.", "As the Fermi level rises through the gap, the defect's charge goes from +1 to 0, then −1. (+1/0) lies 0.10 eV above the valence-band top and 3.11 eV below the conduction-band bottom. (0/−1) lies 1.47 eV above the valence-band top and 1.74 eV below the conduction-band bottom.", "Counting from the valence-band top, the study from r²SCAN's energies, in the same gap, has (+2/+1) at 0.38 eV; (+1/0) at 0.71 eV; (0/−1) at 1.80 eV.", "At a charge of 0, with four unpaired electrons and 75% of the atoms' spin on one Co, it has 4 N at 1.95 Å, where Ga had 4 N at 1.95 Å. At a charge of +1, with five unpaired electrons and 63% of the atoms' spin on one Co, it has 4 N at 1.91 Å, where Ga had 4 N at 1.95 Å. At a charge of −1, with three unpaired electrons and 87% of the atoms' spin on one Co, it has 4 N at 2.01 Å, where Ga had 4 N at 1.95 Å.", "The defect's own relaxation in HSE06 gained 0.02 eV at +2, 0.00 eV at +1, 0.01 eV at 0, 0.02 eV at −1 and 1.67 eV at −2.", "At a charge of 0 the defect can capture an electron from the conduction-band bottom, which frees 1.74 eV. The atoms then move, by 0.8 amu^½ Å in mass-weighted distance, and give 0.50 eV to phonons, so the emission peaks at 1.25 eV. Of that relaxation, 0.17 eV is the correction for the cell's size, mostly for the ions' polarisation beyond it. The motion and its forces are only those within the cell. By the forces that set off that motion, the phonons' mean energy is 77 meV, and so the Huang–Rhys factor is 6.4. That makes the band 0.46 eV wide at half its height in the cold, and 0.49 eV at 300 K. The two states' parabolas cross 0.79 eV up, which is the classical barrier to capture without light. Any error in HSE06's gap passes into these energies. Stiff modes rule the phonons' mean energy, so the Huang–Rhys factor is a lower bound. This isn't the light of a transition within Co's own d or f shells, which wasn't calculated. This hybrid's light, as it's calculated here, wasn't checked against measurement.", "Where Co has a partly filled d or f shell, its levels are less sure, since its starting structures and spins come from semilocal functionals, and a hybrid too can misplace such a shell.", "The level (+1/0) lies so near the valence-band top that the charge +1 may not be stable. HSE06 often makes so wide a gap too narrow, by a few tenths of an eV or, in the widest, by over 2 eV, so levels may lie further from one edge or both than is given, and one just inside the true gap may be missed.", "The search can miss holes that are trapped on separate anions, and the hybrid was given a further start for them only where its notes say so, on one choice of atoms. So a state with several holes may lie lower than any here, by some tenths of an eV or more, which would move or add levels on the valence band's side."], "on DD-RSH-CAM": ["Our DFT code then relaxed the perfect cell and nine of the defect's structures in DD-RSH-CAM, on the same lattice. The perfect cell's atoms hardly moved. The valence-band top and the gap of 3.63 eV are DD-RSH-CAM's by our DFT code for the crystal's own cell, whose atoms were relaxed likewise, but on a k-mesh and with its symmetry kept. That hardly changed the gap. DD-RSH-CAM's share of exact exchange falls from 100% at short range to 18% at long range, which is the inverse of the crystal's electronic permittivity, and is half way between at 0.3 Å.", "At each structure's end our DFT code searched for a lower electronic state, with the net spin free. The atoms were held in that search, so it can miss a state that is lower only once they have moved. At a charge of +2 it found a state 0.86 eV lower, with a net moment of 4.0 μB, which isn't counted, since a carrier is in a band or a wide orbital there, which gains too much by exchange with itself in so small a cell. At a charge of −2 it found a state 3.03 eV lower, with a net moment of 2.0 μB, which isn't counted, since a carrier is in a band or a wide orbital there, which gains too much by exchange with itself in so small a cell.", "With r²SCAN, VASP also relaxed the states that are stable or nearly so in a larger supercell, of 140 atoms whose images lie 12.2 Å apart, and corrected them likewise. That changed their energies by 0.00 eV at +2, +0.04 eV at +1, +0.06 eV at 0 and 0.00 eV at −1. DD-RSH-CAM wasn't run in that cell, and its energies at those charges are given the same changes. Any other charge takes the change of the nearest one that was repeated.", "As the Fermi level rises through the gap, the defect's charge goes from 0 to −1. (0/−1) lies 1.74 eV above the valence-band top and 1.89 eV below the conduction-band bottom. No positive state was found to be stable in the gap (though +1 misses by under 0.01 eV).", "Counting from the valence-band top, the study from r²SCAN's energies, in HSE06's gap of 3.2 eV, has (+2/+1) at 0.38 eV; (+1/0) at 0.71 eV; (0/−1) at 1.80 eV. That puts (+2/+1) 2.83 eV, (+1/0) 2.50 eV and (0/−1) 1.42 eV below HSE06's conduction-band bottom.", "At a charge of 0, with four unpaired electrons and 82% of the atoms' spin on one Co, it has 4 N at 1.95 Å, where Ga had 4 N at 1.95 Å. At a charge of −1, with three unpaired electrons and 91% of the atoms' spin on one Co, it has 4 N at 2.03 Å, where Ga had 4 N at 1.95 Å.", "The defect's own relaxation in DD-RSH-CAM gained 0.06 eV at +2, 0.02 eV at +1, 0.01 eV at 0, 0.04 eV at −1 and 0.21 eV at −2.", "At a charge of 0 the defect can capture an electron from the conduction-band bottom, which frees 1.89 eV. The atoms then move, by 0.9 amu^½ Å in mass-weighted distance, and give 0.59 eV to phonons, so the emission peaks at 1.30 eV. Of that relaxation, 0.18 eV is the correction for the cell's size, mostly for the ions' polarisation beyond it. The motion and its forces are only those within the cell. By the forces that set off that motion, the phonons' mean energy is 81 meV, and so the Huang–Rhys factor is 7.3. That makes the band 0.52 eV wide at half its height in the cold, and 0.54 eV at 300 K. The two states' parabolas cross 0.72 eV up, which is the classical barrier to capture without light. Any error in DD-RSH-CAM's gap passes into these energies. Stiff modes rule the phonons' mean energy, so the Huang–Rhys factor is a lower bound. This isn't the light of a transition within Co's own d or f shells, which wasn't calculated. This hybrid's light, as it's calculated here, wasn't checked against measurement.", "Where Co has a partly filled d or f shell, its levels are less sure, since its starting structures and spins come from semilocal functionals, and a hybrid too can misplace such a shell.", "These further numbers aren't settled. Another state at a charge of +1 isn't counted, since a carrier has a wide orbital, which in so small a cell gains too much by exchange with itself. If it is counted, then by DD-RSH-CAM's own states, at +2, +1, 0, −1 and −2, (+1/0) lies 0.09 eV above the valence-band top. The energy of so spread a hole depends on the cell. At its one k-point, the perfect crystal's highest filled level lies 0.19 eV below the valence-band top, and the hole gains up to 0.35 eV by exchange with itself."]}, "run_times": ["HSE06 single point, with a search for lower states, in our DFT code (72 atoms): 183 s on 8 vCPUs (AMD EPYC).", "HSE06 relaxation, with a search for lower states, in our DFT code, 4 runs (72 atoms): 93 to 976 s each on 8 vCPUs (AMD EPYC).", "HSE06 band edges of the host in our DFT code (4 atoms): 6 s on 16 vCPUs (AMD EPYC).", "HSE06 relaxation of the host's own cell in our DFT code (4 atoms): 14 s on 8 vCPUs (Intel Xeon).", "HSE06 band edges of the host in our DFT code (4 atoms): 13 s on 8 vCPUs (AMD EPYC).", "HSE06 relaxation, with a search for lower states, in our DFT code, 6 runs (72 atoms): 24 to 53 s each on one H200.", "DD-RSH-CAM single point, with a search for lower states, in our DFT code (72 atoms): 326 s on 8 vCPUs (AMD EPYC).", "DD-RSH-CAM relaxation, with a search for lower states, in our DFT code (72 atoms): 157 s on 8 vCPUs (AMD EPYC).", "DD-RSH-CAM band edges of the host in our DFT code (4 atoms): 7 s on 16 vCPUs (AMD EPYC).", "DD-RSH-CAM relaxation of the host's own cell in our DFT code (4 atoms): 15 s on 8 vCPUs (AMD EPYC).", "DD-RSH-CAM band edges of the host in our DFT code (4 atoms): 21 s on 8 vCPUs (Intel Xeon).", "DD-RSH-CAM relaxation, with a search for lower states, in our DFT code, 9 runs (72 atoms): 39 to 108 s each on one H200.", "HSE06 single point, with a search for lower states, in our DFT code (72 atoms): 13 s on one H200.", "DD-RSH-CAM single point, with a search for lower states, in our DFT code (72 atoms): 38 s on one H200.", "HSE06 single point of a reference in our DFT code, 2 runs (2 to 4 atoms): 38 to 349 s each on 8 vCPUs (AMD EPYC).", "r²SCAN single point, with a search for lower states, in our DFT code, 5 runs (72 atoms): 39 to 204 s each on 8 vCPUs (AMD EPYC).", "r²SCAN single point of a reference in our DFT code, 2 runs (2 to 4 atoms): 4 to 28 s each on 8 vCPUs (AMD EPYC)."]}